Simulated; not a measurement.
{"subject": "Diffusion of one W adatom on W(110) with Cu in a quarter of its top layer", "series": ["Adatoms on W(110) with Cu in a quarter of its top layer, in which the adatom changes", "W adatoms on W(110), with a solute in a quarter of its top layer, in which the solute changes"], "substrate": "The cell has Cu₄W₆₀ and one adatom, in 10.95 × 10.95 Å at 109°, and is 22.2 Å high. It was cut from the bcc crystal (a = 3.162 Å in r²SCAN+rVV10), with close-packed rows along x, and its lowest 32 atoms are held. The added element's arrangement is a chosen model, p(2×2), and wasn't compared with others, such as mixed, clustered or misfitted ones. The clean slab was relaxed in each semilocal method, also from one random shake, which found nothing lower by over 0.02 eV. No other reconstruction was tried, whatever the real face does.", "method": {"r²SCAN+rVV10": "Plane-wave PAW in the DFT code, with a cutoff of 450 eV (the middle of a smooth one), 3 × 3 k-points centred on Γ, Gaussian smearing of 0.15 eV extrapolated to zero, and a dipole correction. Spin is collinear, with a free moment. Each site and saddle is converged to 0.03 eV/Å on DFT's own forces, and each saddle's DFT curvature along its path is negative or nearly zero, unless a doubt says otherwise. Forces had an SCF tolerance of 1e-6 eV an atom, which is looser than the default. Each energy had the default, and the program's search for lower electronic states.", "PBEsol": "Converged in the same way at its own lattice constant (-0.2%), with a cutoff of 420 eV. Its points began at r²SCAN+rVV10's, and it had no search of its own for other sites or paths.", "RPBE": "Converged in the same way at its own lattice constant (+1.1%), with a cutoff of 420 eV. r²SCAN+rVV10's points didn't give its barriers, so it had a search of its own, from those paths.", "search": "The learned potential PET-MAD-S v1.6.0 and then PET-OMAD-S v1.0.0, corrected to this case's 29 r²SCAN+rVV10 points, proposed the structures. From 14 unlike places it found 2 sites and traced 5 paths between sites, and 5 exchanges with one surface atom, of which DFT followed the lowest if it came within about 0.6 eV of the hops. Every energy here is DFT's, but which sites a saddle joins, and the stability of each point in other directions, rest on that corrected potential.", "left_out": "The energies have no zero-point or thermal part, and no spin–orbit coupling. The cell is neutral, and the surface has no defects but those named."}, "known_errors": ["No measurement on a strained, capped, alloyed or partly covered metal was compared. Against 87 measured barriers on flat faces, mostly of metals, r²SCAN+rVV10's median error is 26% (0.08 eV), more often too high than too low, which misses our mark of 20%. Between cases that share an adatom or a substrate and differ by over 0.1 eV, it has the right order in 169 of 186 pairs, with a mean error of 47% of the mean difference. The measurements have errors too, and those of different laboratories sometimes differ severalfold. On the 67 that all three have, the median errors are 25% in r²SCAN+rVV10, 26% in PBEsol and 19% in RPBE.", "Against 26 measured adsorption energies of metal atoms, nearly all on metals, r²SCAN+rVV10's median error is 26% (0.53 eV; always guessing the measured median gives 15%), and it binds too strongly in 21. That misses our mark of 10%.", "A harder search from other starts, begun on another potential, was made for 24 random cases of this sort. It changed none of 31 barriers by over 0.03 eV, and 2 more had a value in only one of the searches. Rearranged structures are only met by chance, and it met one over 0.1 eV below the usual search's lowest in 1 of those cases. In one its lowest site was 1.6 eV (20%) higher.", "In 15 random cases on flat metals, two more layers with a finer k-mesh and more vacuum changed barriers by a mean of 0.01 eV (2% of their mean size) and at most 0.03 eV, and adsorption energies by a mean of 0.04 eV (1% or less of their mean size) and at most 0.14 eV. In 1 case the larger cell gave no barrier. In one more the two cells' lowest sites were unlike structures, 2.8 eV apart.", "In 11 random cases on flat metals, a wider cell changed barriers by a mean of 0.01 eV (3% of their mean size) and at most 0.07 eV, and adsorption energies by a mean of 0.04 eV (1% of their mean size) and at most 0.11 eV. In one more the two cells' lowest sites were unlike structures, 1.1 eV apart."], "meanings": "An adsorption energy is from the clean slab and the free atom, and is negative where the atom binds. A barrier for hopping is the highest saddle on the lowest route that was found from the adatom's lowest site to a copy of it, less that site's energy. A structure counts as rearranged, and not as a site, if an atom of the slab has left its place, or if the adatom lies over 2 Å below where it would touch the slab from above (by covalent radii). In an exchange the adatom takes a surface atom's place, and that atom becomes the adatom. Its barrier also counts from the lowest site.", "energies_eV": {"barrier for hopping, in the easiest direction": {"r²SCAN+rVV10": 1.182, "PBEsol": 1.237, "RPBE": 1.286}, "barrier for exchange with a surface atom": {"r²SCAN+rVV10": 1.133, "PBEsol": 1.044}, "adsorption energy": {"r²SCAN+rVV10": -6.848, "PBEsol": -7.662, "RPBE": -6.389}, "energy after an exchange, from the adatom's lowest site": {"r²SCAN+rVV10": -1.959}}, "not_found": ["The barrier for exchange with a surface atom isn't given in RPBE. Its saddle lies 0.95 eV above the lowest site, but it begins at another site, and in RPBE the lowest way to there that was traced takes about 1.02 eV."], "agreement_between_methods": ["The barrier for hopping spans 0.104 eV among these 3 methods, or 8% of their mean size.", "The adsorption energy spans 1.273 eV among these 3 methods, or 18% of their mean size.", "Of the easiest hop and exchange, exchange is lower in r²SCAN+rVV10 and PBEsol.", "They agree on the sign of each energy that more than one of them gives."], "rates_per_second": {"about": "At 25, 100, 250 and 400 °C, for crossing one copy of that saddle from the site that its barrier counts from, by transition-state theory with no tunnelling or recrossing. Every method takes r²SCAN+rVV10's prefactors, which treat the adatom alone, on a held slab, as a quantum harmonic oscillator. The prefactors haven't been checked against measurements, and an error of 0.1 eV in a barrier changes a rate 49-fold at 25 °C and 5.6-fold at 400 °C.", "hopping, in the easiest direction": {"prefactor": "2.6e12, 2.6e12, 2.6e12, 2.6e12 (from vibrations of 2.7, 3.8 and 5.0 THz at the site, and 3.5 and 5.5 THz across the saddle)", "r²SCAN+rVV10": "2.7e-8, 2.8e-4, 1.1e1, 3.7e3", "PBEsol": "3.2e-9, 5.1e-5, 3.2e0, 1.4e3", "RPBE": "4.8e-10, 1.1e-5, 1.1e0, 6.1e2", "fastest_over_slowest": "57, 25, 10, 6"}, "exchange with a surface atom": {"prefactor": "2.6e12, 2.6e12, 2.6e12, 2.6e12 (assumed to be that for hopping in the easiest direction, so these rates may be tenfold off or more)", "r²SCAN+rVV10": "1.8e-7, 1.3e-3, 3.2e1, 8.6e3", "PBEsol": "5.9e-6, 2.1e-2, 2.3e2, 4.0e4", "fastest_over_slowest": "32, 16, 7.2, 4.6"}}, "routes_in_r²SCAN+rVV10": {"barrier for hopping, in the easiest direction": "Routes of this height span the whole plane. On the corrected potential one of them has 2 moves, of 2.6 and 2.9 Å, and advances by (1.8, -5.2) Å.", "barrier for exchange with a surface atom": "On the corrected potential the Cu atom that is pushed out ends 3.2 Å from where the adatom was."}, "sites_and_saddles_in_r²SCAN+rVV10": {"lowest site": {"place": "a long bridge (the lattice's own site)", "nearest_neighbours_A": "1 Cu at 2.41, 1 W at 2.46, 2 W at 2.58", "height_over_the_clean_slab's_outermost_atom_A": 1.58, "most_displaced_atom_of_the_slab": "Cu, by 0.34 Å", "adatom's_Bader_charge_e": -0.13, "adatom's_Hirshfeld_moment_muB": 0.0, "change_in_the_work_function_eV": -0.36, "atoms_around_the_adatom_A": "W 0.00 0.00 0.00; Cu -1.08 -1.53 -1.51; W 1.08 1.53 -1.58; W -1.73 1.19 -1.50; W 1.70 -1.23 -1.50; W 0.03 0.04 -3.69"}, "saddle of the hop": {"energy_over_the_lowest_site_eV": 1.182, "place": "0.3 Å from a short bridge", "nearest_neighbours_A": "1 W at 2.34, 1 Cu at 2.34", "height_over_the_clean_slab's_outermost_atom_A": 1.72, "most_displaced_atom_of_the_slab": "Cu, by 0.32 Å", "adatom's_Bader_charge_e": -0.03, "adatom's_Hirshfeld_moment_muB": 0.0, "change_in_the_work_function_eV": -0.39, "adatom's_rough_share_of_the_motion_along_the_path": 0.86, "atoms_around_the_adatom_A": "W 0.00 0.00 0.00; W -0.70 1.49 -1.66; Cu 0.37 -1.32 -1.90; W -2.26 -0.99 -1.61; W 2.00 1.44 -1.66; W 3.00 -1.07 -1.68; W 1.15 0.24 -3.87; W -3.46 1.50 -1.70; W -1.57 0.18 -3.86"}, "saddle of the exchange": {"energy_over_the_lowest_site_eV": 1.133, "nearest_neighbours_A": "1 Cu at 2.44, 1 W at 2.48, 2 W at 2.53", "height_over_the_clean_slab's_outermost_atom_A": 1.34, "most_displaced_atom_of_the_slab": "Cu, by 1.75 Å, with its neighbours 1 W at 2.44, 1 W at 2.53, 2 W at 2.58 Å", "adatom's_Bader_charge_e": -0.13, "adatom's_Hirshfeld_moment_muB": 0.23, "cell's_moment_muB": 0.18, "change_in_the_work_function_eV": -0.12, "adatom's_rough_share_of_the_motion_along_the_path": 0.32, "atoms_around_the_adatom_A": "W 0.00 0.00 0.00; Cu 1.41 1.99 -0.01; W -1.19 -1.69 -1.37; W -1.86 1.11 -1.31; W 1.67 -1.38 -1.31; W -0.15 -0.21 -3.43; W -0.13 3.58 -1.34; W 3.42 1.07 -1.35"}, "end of the exchange": {"energy_over_the_lowest_site_eV": -1.959, "nearest_neighbours_A": "1 Cu at 2.49, 2 W at 2.68, 2 W at 2.69, 1 W at 2.71, 1 W at 2.73, 2 W at 3.11, 1 W at 3.15", "height_over_the_clean_slab's_outermost_atom_A": 0.08, "most_displaced_atom_of_the_slab": "Cu, by 2.53 Å, with its neighbours 1 W at 2.49, 1 W at 2.50, 1 W at 2.85, 1 W at 2.86 Å", "place": "in the place of the atom that it pushed out", "adatom's_Bader_charge_e": 0.01, "adatom's_Hirshfeld_moment_muB": 0.0, "change_in_the_work_function_eV": -0.12, "atoms_around_the_adatom_A": "W 0.00 0.00 0.00; Cu 0.97 1.38 1.84; W 0.90 -2.52 -0.06; W -2.68 0.00 -0.06; W 2.69 0.06 -0.01; W -0.85 2.56 -0.01; W -0.90 -1.28 -2.22; W 0.94 1.33 -2.19; W 1.83 -1.24 -2.19; W -1.78 1.31 -2.19; W -1.82 -2.58 -0.08; W 1.90 2.69 -0.08"}, "other site 1": {"energy_over_the_lowest_site_eV": 0.051, "place": "0.2 Å from a long bridge (the lattice's own site)", "nearest_neighbours_A": "2 W at 2.42, 1 W at 2.68", "height_over_the_clean_slab's_outermost_atom_A": 1.81, "most_displaced_atom_of_the_slab": "Cu, by 0.22 Å", "adatom's_Bader_charge_e": -0.17, "adatom's_Hirshfeld_moment_muB": 0.0, "change_in_the_work_function_eV": -0.39, "atoms_around_the_adatom_A": "W 0.00 0.00 0.00; W -0.73 -1.43 -1.81; W 1.10 1.17 -1.81; W -1.67 1.18 -1.74; Cu 1.94 -1.37 -1.61; W 0.21 -0.15 -3.95"}}, "in_the_other_searches": {"RPBE": {"lowest site": {"place": "0.3 Å from a long bridge (the lattice's own site)", "nearest_neighbours_A": "2 W at 2.45, 1 W at 2.70", "size_of_the_adatom's_moment_muB": 0.0}, "saddle of the easiest hop": {"place": "0.3 Å from a short bridge", "nearest_neighbours_A": "1 W at 2.36, 1 Cu at 2.39", "size_of_the_adatom's_moment_muB": 0.0}}}, "clean_surface": {"work_function_eV": {"r²SCAN+rVV10": 4.79, "PBEsol": 4.75, "RPBE": 4.52}, "top_layer's_d_band_centre_from_the_Fermi_level_eV": {"r²SCAN+rVV10": {"Cu": -2.79, "W": 0.02}}}, "free_atom": {"moment_muB": {"r²SCAN+rVV10": 6.0, "PBEsol": 6.0, "RPBE": 6.0}, "note": "Each is that method's lowest state, while the real atom has 4 unpaired electrons (by ASE's table)."}, "run_times": ["r²SCAN+rVV10 relaxation of a bulk metal in the DFT code (1 atoms): 9 s on 8 vCPUs (AMD EPYC).", "r²SCAN+rVV10 relaxation of a clean slab (64 atoms): 413 s on 16 vCPUs (AMD EPYC).", "search for sites and paths on the learned potential PET-MAD-S v1.6.0 (65 atoms): 409 s on 8 vCPUs (AMD EPYC).", "r²SCAN+rVV10 single points that steer the search in the DFT code, 6 runs (65 atoms): 203 to 442 s each on 16 vCPUs (AMD EPYC, AMD EPYC 9755, Intel Xeon, Intel Xeon 6975P-C).", "search for sites and paths on the learned potential PET-OMAD-S v1.0.0, corrected to the DFT points so far, 9 runs (65 atoms): 179 to 689 s each on 8 vCPUs (AMD EPYC).", "r²SCAN+rVV10 points that settle a minimum, and its search for lower states, in the DFT code, 3 runs (65 atoms): 557 to 1,095 s each on 16 vCPUs (AMD EPYC, AMD EPYC 9755, Intel Xeon).", "r²SCAN+rVV10 points that settle a saddle, and its search for lower states, in the DFT code, 3 runs (65 atoms): 1,115 to 3,588 s each on 16 vCPUs (Intel Xeon, Intel Xeon 6975P-C).", "r²SCAN+rVV10 single point of a clean slab, with the search for lower states, in the DFT code (64 atoms): 517 s on 16 vCPUs (AMD EPYC).", "r²SCAN+rVV10 states of a free atom in the DFT code (1 atoms): 31 s on 8 vCPUs (AMD EPYC).", "r²SCAN+rVV10 single points for the adatom's vibrations in the DFT code, 2 runs (65 atoms): 522 to 592 s each on 16 vCPUs (Intel Xeon, Intel Xeon Platinum 8375C).", "PBEsol relaxation of a bulk metal in the DFT code (1 atoms): 8 s on 8 vCPUs (AMD EPYC).", "PBEsol relaxation of a clean slab, 2 runs (64 atoms): 23 to 314 s each on 16 vCPUs (AMD EPYC).", "PBEsol single point of a clean slab, with the search for lower states, in the DFT code (64 atoms): 272 s on 16 vCPUs (AMD EPYC).", "PBEsol states of a free atom in the DFT code (1 atoms): 13 s on 8 vCPUs (AMD EPYC).", "PBEsol points that settle a minimum, and its search for lower states, in the DFT code, 2 runs (65 atoms): 315 to 373 s each on 16 vCPUs (AMD EPYC, Intel Xeon).", "PBEsol points that settle a saddle, and its search for lower states, in the DFT code, 3 runs (65 atoms): 422 to 1,297 s each on 16 vCPUs (AMD EPYC, Intel Xeon).", "RPBE relaxation of a bulk metal in the DFT code (1 atoms): 7 s on 8 vCPUs (AMD EPYC).", "RPBE relaxation of a clean slab, 2 runs (64 atoms): 32 to 581 s each on 16 vCPUs (AMD EPYC, AMD EPYC 9755).", "RPBE single point of a clean slab, with the search for lower states, in the DFT code (64 atoms): 456 s on 16 vCPUs (Intel Xeon).", "RPBE states of a free atom in the DFT code (1 atoms): 13 s on 8 vCPUs (AMD EPYC).", "RPBE points that settle a minimum, and its search for lower states, in the DFT code, 3 runs (65 atoms): 494 to 627 s each on 16 vCPUs (AMD EPYC 9755, Intel Xeon).", "RPBE points that settle a saddle, and its search for lower states, in the DFT code, 4 runs (65 atoms): 233 to 589 s each on 16 vCPUs (AMD EPYC, Intel Xeon 6975P-C).", "RPBE single points that steer the search in the DFT code, 2 runs (65 atoms): 89 to 370 s each on 16 vCPUs (Intel Xeon)."]}